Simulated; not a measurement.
{"property": "how strain changes a hop's barrier", "host": "zircon-type HfSiO4", "formula": "HfSiO4", "defect": "an interstitial B", "symbol": "B_i", "method": "Plane-wave PAW DFT, in a supercell of 180 sites with one k-point away from Γ, Gaussian smearing of 0.01 eV and no symmetry, at 0 K and without vibrations, dispersion or spin–orbit coupling. The starts are the lowest form and the highest saddle of the lowest path for long-range travel that a search with elastic bands had found in r²SCAN, without strain and with an older build. r²SCAN relaxed the atoms to 0.005 eV/Å without strain, and to 0.01 at each strain of the series. The saddle, to twice those forces, came from a minimum-mode search that tested its curvature and order once but not its ends, and was mostly followed by relaxations across that mode and our own Newton steps along it. HSE06 and PBEsol each moved the atoms again, without strain. Each method has its own lattice and elastic constants, and its cutoff's middle is 570 eV in r²SCAN, 510 eV in HSE06 and 510 eV in PBEsol. Each relaxed cell was searched for lower electronic states. A strained one starts from the unstrained structure and magnetic order, so another form may come lower under strain. Dipoles come from the stress less the perfect supercell's, averaged over the defect's own symmetry. Charged formation energies have Kumagai and Oba's correction, with r²SCAN's static permittivity and its slope in the strain. Their dipoles take the band edge's own slope, in place of the program's estimated offset. A barrier is a plain difference of energies.", "known_error": "This kind missed its check against measurements. The main methods missed five measured migration volumes, all small, by 93% of their mean size on average. Only one was in a host with a gap, germanium, where r²SCAN has the right sign but over twice the size. No saddle's anisotropy was checked. A migration volume can depend on the supercell's size, mostly in oxides and Ge. In r²SCAN a larger supercell changed 13 of 77 migration volumes by over 10% and 0.5 Å³, with a median of 19% among those. Ten of them were among the 32 in oxides, and two among the five in Ge.", "definitions": "Strain and stress are positive in tension. The conventional cell's a lies along x and its b in the plane of x and y, and tensors are listed as xx, yy, zz, yz, xz and xy. The elastic dipole is minus the formation energy's slope in the strain, with the atoms' chemical potentials fixed. The relaxation volume is that energy's slope in the pressure, where 1 Å³ is 6.24 meV/GPa. It's the crystal's change of volume at a fixed number of sites. An atom's listed neighbours are only its nearest, and may leave out bonds that are over about a tenth longer. A charged defect's values depend on where its electrons go, and have the Fermi level tied to the valence band's top unless they name the conduction band. Where a strain splits either edge, dipoles and slopes take its mean. The barrier is the saddle's energy over the lowest form's, which needn't lie beside it, and leaves out the defect's formation. The migration dipole is the saddle's less the mean over the lowest form's orientations, and a positive migration volume means that pressure raises the barrier. Under biaxial strain the crystal is a film on the named plane with a free face, and under uniaxial stress a bar along the named direction with free sides, both by linear elasticity. Slopes are for the printed orientation under each equivalent plane or direction. The series takes at each sign the one that lowers the energy most, as if the defect could turn, and does so for the form and the saddle separately, so it gives the easiest copy of this hop, which needn't be enough for long-range travel. The barrier's slopes hold only while a strain splits the lowest form's orientations by less than kT.", "notes": ["Another path's top lay within 0.15 eV of this saddle, and could come lower under strain.", "This charge needn't be the stable one at a given Fermi level.", "The series changes the barrier by more than the margin at which the search met another saddle on this path and another form. No such rival was strained, so at the larger strains this needn't be the barrier to travel.", "Without strain, one such path runs only along one line, or any equivalent one, and the search found none as low that spreads further.", "At some strains the program doubted the state or energy of the saddle (changed_orbitals)."], "host_crystal": {"space_group": "I4_1/amd", "a_b_c_Å": {"r²SCAN": [6.581, 6.581, 5.971], "HSE06": [6.591, 6.591, 5.958], "PBEsol": [6.582, 6.582, 5.965]}, "volume_per_atom_Å3": {"r²SCAN": 10.78, "HSE06": 10.78, "PBEsol": 10.77}, "bulk_modulus_GPa": {"r²SCAN": 235, "HSE06": 231, "PBEsol": 226}, "elastic_constants_in_r²SCAN_GPa": {"C11": 448, "C12": 69, "C13": 156, "C33": 501, "C44": 117, "C66": 53}, "band_gap_eV": {"r²SCAN": 5.99, "HSE06": 7.24, "PBEsol": 5.37}, "gap_under_pressure_meV_per_GPa": {"r²SCAN": 24.8, "HSE06": 24.6, "PBEsol": 22.8}}, "lowest_form": {"charge": -1, "net_spin_μB": 0, "structure_in_r²SCAN": {"point_group_within_0.1_Å": "m", "in_words": "One B has 1 O at 1.35 Å, 1 Si at 1.87 Å and 1 Hf at 2.25 Å, and lies 0.78 Å from a site of O, which in the perfect crystal has 3 neighbours at a mean 2.00 Å. One O has 1 B at 1.35 Å and 2 Hf at 2.05 to 2.09 Å, and lies 0.70 Å from a site of O, which in the perfect crystal has 3 neighbours at a mean 2.00 Å. The host's other largest moves are O by 0.64 Å, O by 0.43 Å, O by 0.42 Å and O by 0.41 Å.", "nearest_atoms_Å": ["O 0.01 -0.01 0.67", "B -0.01 0.01 -0.67", "Si -1.79 0.01 -1.23", "Hf 2.03 0.00 0.31", "Hf -1.53 0.00 2.10", "O 0.31 0.01 2.97", "O 2.19 1.31 -1.54", "O 2.17 -1.30 -1.53", "O -1.88 1.25 -2.28"]}, "Bader_charges_and_volumes_in_r²SCAN": "B -0.31 e and 11.7 Å³; O -1.47 e and 11.5 Å³; the perfect host's Hf +2.81 e and 9.4 Å³; the perfect host's O -1.53 e and 13.1 Å³; the perfect host's Si +3.32 e and 2.8 Å³", "elastic_dipole_eV": {"r²SCAN": [24.8, 8.1, 27.2, 0.0, 5.1, 0.0], "HSE06": [24.5, 8.3, 27.5, 0.0, 5.1, 0.0], "PBEsol": [22.3, 7.4, 24.3, 0.0, 6.0, 0.0]}, "relaxation_volume_Å3": {"r²SCAN": 12.9, "HSE06": 13.0, "PBEsol": 12.0}, "relaxation_volume_with_the_Fermi_level_at_the_conduction_band_Å3": {"r²SCAN": 8.9, "HSE06": 9.1, "PBEsol": 8.4}}, "saddle": {"charge": -1, "net_spin_μB": 0, "structure_in_r²SCAN": {"point_group_within_0.1_Å": "1", "in_words": "One B lies between the sites, with 1 O at 1.57 Å, 1 O at 1.78 Å and 1 Si at 1.91 Å. The host's other largest moves are O by 0.74 Å, O by 0.65 Å and O by 0.45 Å.", "nearest_atoms_Å": ["B 0.00 0.00 0.00", "O -0.22 -1.52 0.32", "O -0.27 1.47 0.96", "Si -1.47 1.14 -0.46", "O -2.06 0.19 -1.74", "O 2.54 0.22 -0.96"]}, "Bader_charges_and_volumes_in_r²SCAN": "B -0.32 e and 10.5 Å³", "elastic_dipole_eV": {"r²SCAN": [14.6, -6.9, 19.5, 1.1, 4.1, 1.0], "HSE06": [14.4, -6.7, 19.5, 1.3, 4.2, 1.3], "PBEsol": [12.7, -7.5, 16.9, 1.0, 4.0, 0.8]}, "relaxation_volume_Å3": {"r²SCAN": 5.1, "HSE06": 5.0, "PBEsol": 4.1}, "relaxation_volume_with_the_Fermi_level_at_the_conduction_band_Å3": {"r²SCAN": 1.1, "HSE06": 1.1, "PBEsol": 0.5}}, "hop": {"largest_moves_between_its_ends": "B by (0.1, 1.9, 0.0) Å", "barrier_eV": {"r²SCAN": 1.31, "HSE06": 1.35, "PBEsol": 1.06}, "migration_dipole_eV": {"r²SCAN": [-1.8, -23.3, -7.7, 1.1, 4.1, 1.0], "HSE06": [-2.0, -23.1, -8.0, 1.3, 4.2, 1.3], "PBEsol": [-2.1, -22.3, -7.4, 1.0, 4.0, 0.8]}, "migration_volume_Å3": {"r²SCAN": -7.8, "HSE06": -8.0, "PBEsol": -7.9}, "slopes_of_the_barrier": {"meV_per_%_of_biaxial_strain": {"(0 0 1)": {"r²SCAN": 203, "HSE06": 202, "PBEsol": 198}}, "meV_per_%_of_strain_under_uniaxial_stress": {"[1 0 0]": {"r²SCAN": -16, "HSE06": -14, "PBEsol": -14}, "[0 1 0]": {"r²SCAN": 209, "HSE06": 207, "PBEsol": 200}}}, "classical_rates_with_an_assumed_prefactor_of_1e13_per_s": {"at_400_°C": {"log10_of_hops_per_s": {"r²SCAN": 3.2, "HSE06": 2.9, "PBEsol": 5.0}, "factor_at_1_GPa_of_pressure": {"r²SCAN": 2.3, "HSE06": 2.4, "PBEsol": 2.3}, "range_of_the_methods_in_decades": 2.1}}}, "agreement_of_the_methods": "Each of the defect's volumes and slopes has 3 methods. Of the 8 that aren't close to zero, they agree on every sign, and their range is a median 8% of the largest size.", "series_in_r²SCAN": {"hydrostatic_pressure": {"volume_change_%": [-1.5, 0.0, 1.5], "pressure_GPa": [3.67, 0.0, -3.39], "lowest_form": {"mean_distance_from_B_to_its_1_nearest_O_Å": [1.348, 1.347, 1.344]}, "saddle": {"mean_distance_from_B_to_its_1_nearest_O_Å": [1.563, 1.571, 1.57]}, "barrier_eV": [1.132, 1.311, 1.477]}, "biaxial_strain_on_(0 0 1)": {"strain_%": [-2.0, -1.0, 0.0, 1.0, 2.0], "stress_GPa": [-9.27, -4.41, 0.0, 3.98, 7.53], "volume_change_per_unit_strain": 1.38, "lowest_form": {"mean_distance_from_B_to_its_1_nearest_O_Å": [1.346, 1.346, 1.347, 1.347, 1.348]}, "saddle": {"mean_distance_from_B_to_its_1_nearest_O_Å": [1.516, 1.543, 1.571, 1.606, 1.732]}, "barrier_eV": [0.866, 1.097, 1.311, 1.503, 1.657]}, "uniaxial_stress_along_[1 0 0]_unless_another_is_named": {"strain_%": [-1.0, 0.0, 1.0], "stress_GPa": [-4.13, 0.0, 3.83], "volume_change_per_unit_strain": 0.65, "lowest_form": {"direction": ["[0 1 0]", null, "[1 0 0]"], "mean_distance_from_B_to_its_1_nearest_O_Å": [1.343, 1.347, 1.345]}, "saddle": {"direction": ["[0 1 0]", null, "[1 0 0]"], "mean_distance_from_B_to_its_1_nearest_O_Å": [1.55, 1.571, 1.574]}, "barrier_eV": [1.185, 1.311, 1.379]}}, "run_times": ["r²SCAN relaxation and search for lower states of the perfect supercell, in the DFT code (180 atoms): 201 s on 16 vCPUs (AMD EPYC).", "r²SCAN relaxation and search for lower states, in the DFT code (181 atoms): 462 s on 16 vCPUs (AMD EPYC).", "r²SCAN relaxations and searches for lower states under strain of the perfect supercell, in the DFT code, 4 runs (180 atoms): 239 to 641 s each on 16 vCPUs (AMD EPYC).", "r²SCAN relaxations and searches for lower states under strain, in the DFT code (181 atoms): 4,205 s on 16 vCPUs (Intel Xeon).", "r²SCAN saddle search and search for lower states, in the DFT code (181 atoms): 1,502 s on 16 vCPUs (Intel Xeon).", "r²SCAN saddle searches and searches for lower states under strain, in the DFT code (181 atoms): 5,417 s on 16 vCPUs (Intel Xeon).", "HSE06 relaxation and search for lower states of the perfect supercell, in the DFT code (180 atoms): 38 s on one H200.", "HSE06 relaxation and search for lower states, in the DFT code (181 atoms): 50 s on one H100.", "HSE06 saddle search and search for lower states, in the DFT code (181 atoms): 66 s on one H100.", "PBEsol relaxation and search for lower states of the perfect supercell, in the DFT code (180 atoms): 111 s on 8 vCPUs (AMD EPYC).", "PBEsol relaxation and search for lower states, in the DFT code (181 atoms): 172 s on 8 vCPUs (AMD EPYC).", "PBEsol saddle search and search for lower states, in the DFT code (181 atoms): 318 s on 8 vCPUs (AMD EPYC)."]}